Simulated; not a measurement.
{"film": "amorphous Ga–Zn oxide (Ga:Zn = 5:1)", "defect": "one H in an oxygen vacancy", "method": "Plane-wave PAW DFT in VASP 6.6.1, with the potentials In_d, Ga_d_GW, Zn, O and H, at 450 eV, in a periodic amorphous cell of about 72 metal atoms, made self-consistent at the one k-point (¼, ¼, ¼). Each run begins with a rough one in PBEsol, which in a charged cell gives a BRMIX warning, as it starts from neutral atoms. Every run is a single point at a structure that r²SCAN relaxed in our DFT code, in a cell that a learned potential had quenched. A defect's structure is a minimum from a search about one site. It needn't be the lowest there, nor its charge the stable one. The cell has one defect for about 100 O, and a uniform background cancels any charge. Its O are matched to the perfect film's by the least movement, which also names any vacant site, and a distance from the defect is from the nearest of that site and its H. r²SCAN and LAK are meta-GGAs, and HSE06 is a screened hybrid. A quadrupole coupling, as NMR sees it, is C_Q = eQV_zz/h, where V_zz is the largest principal value in size of the electric field gradient at the nucleus, with the atoms at rest and no spin. η is that tensor's asymmetry, from 0 to 1, and near 1 the sign of C_Q means little. Q is 2.85783 for ²H, −25.58 for ¹⁷O, 772 for ¹¹⁵In, 107 for ⁷¹Ga and 122 for ⁶⁷Zn, in mb (Pyykkö, Mol. Phys. 116, 1328, 2018), the last good to 8%. The cores are frozen, so their polarisation is left out. The atoms described are any H, any hydroxyl's O, the nearest metal to any H on metal and, where electrons are trapped, the nearby metal or pair of metals whose spheres gain most s electrons in r²SCAN. Beside an H, those must also match the metals that hold the electrons in our DFT code. If that leaves no O or no metal, the most changed one is added, which is that within 4 Å whose 1s level the defect moves most, up or down. In, Ga and Zn count as bonded to O within 2.65, 2.35 and 2.5 Å, and to H within 2.45, 2.2 and 2.25, and H to O within 1.3.", "film's_making": "The film is modelled by 8 cubic, periodic and stoichiometric cells of 174 atoms, with no surface and no hydrogen of their own. A learned potential cooled each from a melt, at 10 K/ps from 1,900 to 700 K, at no pressure. r²SCAN relaxed the cells to zero pressure, though a cube keeps a shear stress of about 1 GPa, and aged them: it put a vacancy (neutral, and +2) or a proton at each O, or a hydride beside each metal atom, relaxed, undid that and relaxed again, and kept any form that was over 0.04 eV lower with no O–O or metal–metal bond. A wider search can still find lower ones. A sputtered or ALD film isn't made so, and its structure may differ.", "known_errors": "Against PySCF's r²SCAN with all electrons in 11 small molecules, the gradients at In, Ga and Zn were on average 10 to 12% too small with the usual potentials, and 2 to 4% with semicore ones, which free the next s and p shells. With either they were about 4% too small at O, and 3% too large at H. In four cells of amorphous InGaZnO₄, semicore potentials raised In's by 10%, Ga's by 9% and Zn's by 4%. No value here is corrected for that. In five defects' cells with the usual potentials, a cutoff of 600 eV or four k-points moved an element's in r²SCAN by under 1% on average. No larger cell was tried, and no second code has repeated a film.", "lab_check": "Against seven measured couplings of Zn, Ga and O in crystalline oxides and hydroxides, r²SCAN's median miss was 20%, which misses our bar of 15%, LAK's 20% and HSE06's 18%. r²SCAN's were 20 to 26% too small at three Ga, 43% at the one Zn, and up to 17% too large at three O. With semicore potentials, which we tried afterwards, its median miss was 18%. We found none at In or H, or in a film.", "series": "Quadrupole couplings: single H atoms in oxygen vacancies in amorphous Ga–Zn oxide (Ga:Zn = 5:1)", "cell": {"name": "cell 1, site 151", "atoms_with_no_defect": "Ga60 Zn12 O102", "side_Å": 12.77, "film's_density_g/cm³": 5.2}, "charge": "+1", "hydrogen_is": "H on metal", "metals_about_the_vacant_site_in_the_perfect_film": "Ga2Zn2", "atoms_within_4_Å_of_the_defect_or_described_below,_by_their_numbers_in_this_cell,_xyz_in_Å": "the vacant site: 0.27 0.16 -0.58; H 173: 0.00 0.00 0.00; Ga 48: -1.57 -0.08 -0.33; Zn 62: 1.55 -0.07 0.98; Zn 69: 0.27 2.39 0.02; O 88: -1.41 -0.25 -2.17; Ga 29: 0.23 -0.66 -2.84; O 154: -0.75 1.87 1.60; O 156: 1.95 1.74 0.57; O 157: -1.90 -1.90 -0.09; O 92: -0.08 2.54 -1.93; O 99: 1.83 0.25 -2.87; O 141: 2.45 -1.65 0.60; O 167: 1.07 -0.16 2.83; O 87: -2.79 1.22 -0.01; O 143: 0.81 -2.31 -2.28; Ga 39: 1.40 2.06 -2.94; Ga 3: 2.04 -2.59 -0.89; Ga 35: -0.04 1.32 3.19; Ga 54: -1.05 -3.19 1.03; O 129: 0.62 -3.60 0.40; O 121: -1.02 -2.39 2.68; Ga 57: -2.53 2.30 1.87", "nuclei": [{"nucleus": "²H of atom 173", "is": "an H on metal", "neighbours_(and_how_many_O_each_metal_has)": "Ga at 1.60 Å (3 O), Zn at 1.84 Å (3 O); nearest O at 2.58 and 2.60 Å", "C_Q_MHz": {"r²SCAN": 0.087, "LAK": 0.09, "HSE06": 0.089}, "η": {"r²SCAN": 0.02, "LAK": 0.02, "HSE06": 0.03}}, {"nucleus": "¹⁷O of atom 99", "is": "the most changed O within 4 Å", "neighbours_(and_how_many_O_each_metal_has)": "Ga at 1.85 Å (4 O), Ga at 1.86 Å (4 O), Ga at 1.92 Å (4 O)", "from_the_defect_Å": 2.78, "in_the_perfect_film": "Ga at 1.84 Å (4 O), Ga at 1.86 Å (4 O), Ga at 1.94 Å (5 O)", "moved_from_there_Å": 0.06, "in_the_perfect_film_in_r²SCAN": {"C_Q_MHz": 6.11, "η": 0.81}, "C_Q_MHz": {"r²SCAN": 5.94, "LAK": 5.57, "HSE06": 6.13}, "η": {"r²SCAN": 0.54, "LAK": 0.55, "HSE06": 0.52}}, {"nucleus": "⁷¹Ga of atom 48", "is": "the nearest metal to an H on metal", "neighbours": "O at 1.82, 1.85 and 1.86 Å; H at 1.60 Å; nearest metal Zn at 3.10 Å", "from_the_defect_Å": 1.6, "in_the_perfect_film": "O at 1.83, 1.87, 1.90, 2.00 and 2.18 Å; nearest metal Zn at 2.88 Å", "moved_from_there_Å": 0.22, "in_the_perfect_film_in_r²SCAN": {"C_Q_MHz": 23.1, "η": 0.83}, "C_Q_MHz": {"r²SCAN": -17.2, "LAK": -17.2, "HSE06": -17.9}, "η": {"r²SCAN": 0.69, "LAK": 0.69, "HSE06": 0.68}}], "other_atoms_within_4_Å": {"columns": "the atom (and its neighbours), its distance from the defect in Å, C_Q in MHz in the perfect film in r²SCAN, the same here in r²SCAN, LAK and HSE06, and η here in r²SCAN", "rows": ["Zn 62 (3 O and 1 H, was 4 O) 1.84 -29.5 38.7 38.7 39.1 0.49", "Zn 69 (4 O, was 5 O) 2.31 27.8 13.7 14.0 14.1 0.87", "O 88 (Ga3, was Ga4) 2.34 1.60 5.58 5.26 5.75 0.04", "Ga 29 (4 O, was 5 O) 2.41 12.0 27.0 27.0 27.7 0.39", "O 154 (Ga2Zn, was Ga3Zn) 2.58 2.58 4.98 4.63 5.18 0.42", "O 156 (GaZn2, was Ga2Zn2) 2.58 -2.10 5.32 4.99 5.46 0.55", "O 157 (Ga3) 2.69 6.18 6.39 5.97 6.58 0.08", "O 92 (Ga2Zn) 2.77 5.28 5.76 5.50 5.87 0.51", "O 141 (GaZn2, was GaZn3) 3.02 3.68 4.48 4.23 4.60 0.61", "O 167 (Ga2Zn) 3.03 3.04 3.57 3.32 3.71 0.68", "O 87 (Ga3) 3.05 -5.42 -5.44 -5.12 -5.67 0.98", "O 143 (Ga3) 3.05 5.81 5.84 5.55 5.96 0.36", "Ga 39 (4 O) 3.24 7.5 10.4 10.4 10.7 0.18", "Ga 3 (5 O) 3.29 -19.2 -19.3 -19.6 -20.1 0.35", "Ga 35 (4 O, was 5 O) 3.45 14.9 17.2 17.4 17.6 0.83", "Ga 54 (4 O) 3.51 10.0 15.0 15.1 15.6 0.39", "O 129 (Ga3) 3.68 5.89 5.95 5.53 6.14 0.80", "O 121 (Ga2Zn) 3.73 5.83 5.84 5.44 6.03 0.57", "Ga 57 (5 O) 3.90 24.3 27.3 27.8 28.4 0.97"]}, "run_times": ["r²SCAN ground state, with core levels and field gradients, in VASP, 2 runs (174 atoms): 494 to 551 s each on 16 vCPUs (Intel Xeon).", "LAK ground state, with core levels and field gradients, in VASP (174 atoms): 634 s on 16 vCPUs (AMD EPYC).", "HSE06 ground state, with core levels and field gradients, in VASP (174 atoms): 3,751 s on 16 vCPUs (AMD EPYC)."]}